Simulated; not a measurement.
{"formula": "CsLiSO4", "space_group": "Pnma", "property": "relaxed structure and ground state", "method": {"name": "B3LYP", "program": "dft", "in_general": "The crystal is relaxed with density functional theory in a plane-wave PAW code, using B3LYP, a hybrid functional that was fitted to molecules, with a fifth of exact exchange, with spin. DFT starts from a learned potential's guess (PET-MAD or PET-OMat) where that lies near the starting structure, and from the starting structure too where the guess goes far. A few collinear magnetic orders are tried wherever a moment survives, and the relaxation keeps the starting symmetry unless such an order lowers it. All this is at 0 K, for perfectly ordered crystals, without zero-point energy, spin–orbit coupling, a Hubbard U or long-range dispersion forces. Here r²SCAN relaxes each crystal first and searches its magnetic orders. B3LYP then relaxes it again on a coarser k-mesh, and its energy is corrected to the usual mesh by the change that r²SCAN shows between the two. In HSE06, where we tested it, that leaves an error of about 2 meV per atom in an insulator, and up to 20 in a metal. Where both functionals give a crystal no moments and a gap of over 0.15 eV, and r²SCAN shows that the coarser mesh displaces its structure, that is corrected in the same way."}, "values": {"volume_Å3_per_atom": 17.06, "density_g_per_cm3": 3.28, "formation_energy_eV_per_atom": -1.995, "band_gap_eV": 7.11, "least_direct_gap_eV": 7.11, "magnetic_order": "none"}, "structure": {"cell": {"a": 9.002, "b": 5.505, "c": 9.638}, "sites": [["Cs", "4c", 0.0098, 0.25, 0.2059], ["Li", "4c", 0.331, 0.25, 0.9099], ["S", "4c", 0.2067, 0.25, 0.5781], ["O", "4c", 0.0443, 0.25, 0.5962], ["O", "4c", 0.2805, 0.25, 0.7151], ["O", "8d", 0.2459, 0.5309, -0.0002]], "relaxed_in": "B3LYP", "starting_structure": "a measured one from the Crystallography Open Database", "before_relaxation": {"space_group": "Pnma", "cell": {"a": 8.82, "b": 5.456, "c": 9.456}, "sites": [["Cs", "4c", 0.0015, 0.25, 0.2157], ["Li", "4c", 0.331, 0.25, 0.916], ["S", "4c", 0.204, 0.25, 0.5831], ["O", "4c", 0.0412, 0.25, 0.594], ["O", "4c", 0.2632, 0.25, 0.726], ["O", "8d", 0.2391, 0.5325, 0.0101]]}}, "measured": ["Measured at an unlisted temperature: a = 8.820 Å, b = 5.456 Å and c = 9.456 Å (Doklady Akademii Nauk SSSR 247, 1384, 1979; COD 1530212). The relaxed volume is 5.0% larger. In the measured cell, the relaxed fractional coordinates put every atom within 0.19 Å of its measured place."], "notes_on_the_results": {"notes": ["Relaxed CsLiSO₄: space group Pnma, 28 atoms in the primitive cell, 17.06 Å³ per atom, 3.28 g/cm³", "Neighbours: Cs has 13 O at 3.27 to 3.87 Å and 2 Li at 3.67 Å [2 more O at 4.01 Å]. Li has 4 O (1 at 1.92 and 3 at 1.93 Å) [LiO₄ tetrahedron, angles 102 to 114°]. S has 4 O (1 at 1.47, 1 at 1.48 and 2 at 1.49 Å). O1 has 1 S at 1.47 Å, 1 Li at 1.92 Å and 3 Cs (2 at 3.38 and 1 at 3.77 Å). O2 has 1 S at 1.48 Å, 1 Li at 1.93 Å and 4 Cs (2 at 3.34 and 2 at 3.87 Å). O3 has 1 S at 1.49 Å, 1 Li at 1.93 Å and 3 Cs (1 at 3.27, 1 at 3.30 and 1 at 3.78 Å). The shortest Cs–S distance is 3.86 Å.", "DFT ends in this structure both from the starting structure and from a learned potential's guess.", "Formation energy: −1.995 eV per atom, from bcc Cs (space group Im-3m), bcc Li (space group Im-3m), orthorhombic S₈ (space group Fddd) and O₂ molecules.", "Magnetism: no moments.", "r²SCAN had relaxed the crystal to 16.14 Å³ per atom.", "Band gap (B3LYP): 7.11 eV, direct, at Γ. On this structure r²SCAN's gap is 5.79 eV, and direct."]}, "run_times": {"this_calculation": ["The learned potential PET-MAD, first guess at the structure, which DFT may not use (28 atoms): 19 s on 4 vCPUs (Intel Xeon).", "r²SCAN single point, 4 runs (28 atoms): from 10 s (90 k-points) to 53 s (24 k-points, spin-polarised) on 4 vCPUs, summing to 1.8 min.", "r²SCAN single point (28 atoms, 90 k-points): 7 s on 16 vCPUs (AMD EPYC).", "r²SCAN relaxation, 2 runs (28 atoms): 52 s (16 k-points, 8 steps) and 57 s (24 k-points, 7 steps) on 4 vCPUs (AMD EPYC 9R45).", "B3LYP relaxation (28 atoms, 12 k-points, 13 steps): 10 min on 16 vCPUs (Intel Xeon).", "r²SCAN single point with band energies (28 atoms, 24 k-points, bands at 35 k-points): 13 s on 16 vCPUs (AMD EPYC).", "r²SCAN single point with band energies (28 atoms, 24 k-points, bands at 4 k-points): 21 s on 4 vCPUs (Intel Xeon).", "B3LYP single point with band energies (28 atoms, 12 k-points, bands at 1 k-point): 1.9 min on 16 vCPUs (Intel Xeon).", "Together these used 3.6 vCPU-hours."]}}